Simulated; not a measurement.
{"formula": "Cs2Zn3O4", "space_group": "Ibam", "property": "spin–orbit splittings at the band edges", "method": {"name": "r²SCAN with spin–orbit coupling", "program": "dft", "known_error": "In our tests on 11 semiconductors with no atom heavier than tellurium, r²SCAN's split-off energies were typically 5% under the measured ones (in Carrier and Wei, arXiv:cond-mat/0403409), while its gaps are usually too narrow, and its spin splittings have had only one test against measurement (Sakano et al., arXiv:1205.3005)."}, "notes": ["The bands, and so the gap, were made self-consistent with spin–orbit coupling, with no atom moved.", "The crystal has an inversion, which with time reversal keeps every level twofold, so no band's spins are split.", "The remaining notes are on the crystal's structure and ground state.", "The gap in r²SCAN is typically 20 to 30% too narrow, by our tests."], "structure": {"cell": {"a": 5.231, "b": 9.681, "c": 12.172}, "sites": [["Cs", "8j", 0.2495, 0.3778, 0], ["Zn", "4a", 0, 0, 0.25], ["Zn", "8g", 0, 0.2913, 0.25], ["O", "16k", 0.2094, 0.1389, 0.1681]], "relaxed_in": "r²SCAN", "starting_structure": "a calculated one from the Open Quantum Materials Database"}, "values": {"r²SCAN_gap_without_the_coupling_eV": 2.67, "r²SCAN_gap_with_the_coupling_eV": 2.67, "valence_top_at": "Γ", "conduction_bottom_at": "Γ", "valence_spin_splitting_meV": 0, "valence_spin_splitting_coefficient_α_eV_Å": 0, "conduction_spin_splitting_meV": 0, "conduction_spin_splitting_coefficient_α_eV_Å": 0}, "ground_state": {"method": "r²SCAN", "program": "dft", "energy_above_hull_meV_per_atom": 0, "magnetic_order": "none"}, "notes_on_the_results": {"notes": ["Without the coupling, neither edge is a threefold level that lies clear of the other bands, so no split-off energy is given."]}, "run_times": {"this_property": ["r²SCAN+SOC single point with band energies (18 atoms, 45 k-points, with a search for the band edges over many further k-points): 10 s on 16 vCPUs (AMD EPYC)."]}}